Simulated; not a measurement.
{"formula": "C7H14Ag2N4S2", "space_group": "P-1", "property": "refractive index and optical absorption", "method": {"name": "r²SCAN+rVV10 by independent particles, moved to HSE06's gap, without excitons, local fields, phonons or spin–orbit coupling", "program": "dft", "known_error": "In our tests on 54 crystals with direct gaps over 1.2 eV, it missed the refractive index measured below the gap by 3% on average, while Abbe numbers were about a quarter too high, and absorption near the edge was often only half the measured."}, "notes": ["Local fields would lower the index and the absorption most for light polarised perpendicular to its layers. In our tests on four layered semiconductors, that index less the one within the layers was 0.2 to 0.6 too high, so a large birefringence may be half the real one, and a small one many times too small or of the wrong sign.", "Coordinates of k are in the reciprocal axes of the conventional cell.", "The remaining notes are on the crystal's structure and ground state.", "r²SCAN+rVV10 puts Cu's and Ag's filled d levels too high, so such a compound's gap is typically 0.6 to 1.1 eV too narrow, and can close."], "structure": {"cell": {"a": 5.872, "b": 6.732, "c": 15.628, "alpha": 85.33, "beta": 84.55, "gamma": 79.87}, "sites": [["Ag", "2i", 0.0626, 0.2313, 0.0492], ["Ag", "2i", 0.145, 0.2695, 0.5239], ["C", "2i", 0.2466, 0.763, 0.3269], ["C", "2i", 0.3635, 0.8745, 0.7934], ["C", "2i", 0.3529, 0.6743, 0.576], ["C", "2i", 0.3951, 0.6521, 0.8224], ["C", "2i", 0.4079, 0.7776, 0.0499], ["C", "2i", 0.4168, 0.0648, 0.2528], ["C", "2i", 0.4606, 0.8443, 0.2867], ["N", "2i", 0.1283, 0.875, 0.4008], ["N", "2i", 0.1717, 0.5887, 0.8529], ["N", "2i", 0.3988, 0.2557, 0.9791], ["N", "2i", 0.4816, 0.2688, 0.4583], ["H", "2i", 0.0632, 1.0196, 0.3802], ["H", "2i", 0.0821, 0.5785, 0.8013], ["H", "2i", 0.1205, 0.7692, 0.2791], ["H", "2i", 0.2023, 0.4479, 0.8831], ["H", "2i", 0.2496, 0.8876, 0.4418], ["H", "2i", 0.2225, 0.9097, 0.7502], ["H", "2i", 0.2947, 0.6047, 0.35], ["H", "2i", 0.3088, 0.9644, 0.8495], ["H", "2i", 0.2787, 0.0891, 0.2085], ["H", "2i", 0.3572, 0.1625, 0.3061], ["H", "2i", 0.4095, 0.1761, 0.6656], ["H", "2i", 0.4797, 0.5633, 0.7687], ["H", "2i", 0.4619, 0.2491, 0.7662], ["H", "2i", 0.5079, 0.6202, 0.8753], ["S", "2i", 0.1166, 0.6006, 0.6216], ["S", "2i", 0.1391, 0.8228, 0.0918]], "relaxed_in": "r²SCAN+rVV10", "starting_structure": "a measured one from the Crystallography Open Database"}, "values": {"refractive_index_at_long_wavelengths": 1.81, "electronic_permittivity": 3.29, "refractive_index_at_589_nm": 1.85, "refractive_index_at_589_nm_by_polarisation": {"at 22° from c": 1.74, "at 12° from b": 1.75, "at 21° from a": 2.05}, "birefringence_at_long_wavelengths": 0.281, "birefringence_at_589_nm": 0.315, "abbe_number": 29, "onset_of_direct_absorption_at_1_per_μm_eV": 4.76, "onset_above_band_gap_eV": 0.52, "onset_of_direct_absorption_at_10_per_μm_eV": 5.31, "direct_absorption_at_589_nm_per_μm": 0, "efficiency_of_an_ideal_solar_cell_0.5_μm_thick_by_direct_absorption_percent": 0.0}, "ground_state": {"method": "r²SCAN+rVV10", "program": "dft", "energy_above_hull_meV_per_atom": 166, "magnetic_order": "none"}, "notes_on_the_results": {"notes": ["Every transition is moved up by 0.99 eV, which makes the least direct gap 4.43 eV, as in HSE06. The band gap in HSE06 is 4.24 eV, and without phonons nothing is absorbed between the two.", "The transition across r²SCAN+rVV10's least direct gap, at a point near k = (−0.38, 0.11, 0.08), is forbidden or nearly so: its Kane energy 2|p|²/m is under 0.01 eV. The first transition at that point whose mean Kane energy is 1 eV or more lies 0.99 eV higher.", "Direct absorption that is under 1 per μm, but can still matter in a thick piece, begins at the least direct gap of 4.43 eV.", "Some polarisation reaches 1 per μm at 4.74 eV, and at 5.19 eV all of them do, a spread of 0.44 eV. The first polarisation lies at 26° from a and the last at 33° from c, 64° apart.", "Up to 11 eV, the mean ε₂, smoothed, has peaks of 4.0 at 5.9 eV and 2.9 at 8.5 eV.", "The onsets share the error of HSE06's gap. In our tests on crystals other than halides to which it gave 4 to 6 eV, HSE06 missed 14 measured band gaps by 0.4 eV on average, nearly always too narrow, and 28 edges of absorption by as much, either way.", "The remaining notes are on the crystal's structure and ground state.", "Its volume ends 7% smaller than in the measured structure from which it began. The calculation leaves out thermal and zero-point expansion."]}, "run_times": {"this_property": ["HSE06 single point with band energies (58 atoms, 12 k-points, bands at 7 k-points): 43 s on 32 vCPUs (AMD EPYC).", "r²SCAN+rVV10 single point with independent-particle optics, 2 runs (58 atoms, 36 k-points): 46 s (1 k-point for the optics, 82 empty bands) and 15 min (144 empty bands) on 16 vCPUs (AMD EPYC).", "Together these used 4.6 vCPU-hours."]}}